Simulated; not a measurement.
{"formula": "Ca2SnMoO6", "space_group": "P2_1/c", "property": "a calculation that gave no result", "of": {"calculation": "magnetocrystalline anisotropy", "settings": {"functional": "r2SCAN", "self-consistent": false}}, "method": {"name": "magnetocrystalline anisotropy, for the crystal as relaxed in r²SCAN", "program": "dft"}, "notes": ["The remaining notes are on the crystal's structure and ground state.", "r²SCAN can choose the wrong magnetic order, or give one to a crystal that really has none."], "caution": "The crystal's structure or ground state is in some doubt; see the notes after the results.", "structure": {"cell": {"a": 5.463, "b": 5.714, "c": 9.493, "beta": 124.65}, "sites": [["Ca", "4e", 0.2653, 0.0546, 0.7497], ["Sn", "2a", 0, 0, 0], ["Mo", "2d", 0.5, 0, 0.5], ["O", "4e", 0.1536, 0.0389, 0.2548], ["O", "4e", 0.2519, 0.6975, 0.05], ["O", "4e", 0.3552, 0.1972, 0.0544]], "relaxed_in": "r²SCAN", "starting_structure": "a calculated one from the Alexandria database"}, "ground_state": {"method": "r²SCAN", "program": "dft", "energy_above_hull_meV_per_atom": 87, "magnetic_order": "ferromagnetic"}, "notes_on_the_results": {"notes": ["The anisotropy is not settled, since second variation couldn't be solved, and self-consistent runs alone aren't made for an order of so low a symmetry. The finest k-mesh has 64 points, with a smearing of 0.05 eV.", "The remaining notes are on the crystal's structure and ground state.", "Without a U, the gap in r²SCAN of a compound with moments on an open d shell can be several times too narrow."]}, "run_times": {"this_calculation": ["r²SCAN single point with force-theorem magnetic anisotropy, stopped by an error (20 atoms, 64 k-points, spin-polarised): 29 s on 16 vCPUs (AMD EPYC).", "r²SCAN single point (20 atoms, 64 k-points, spin-polarised): 23 s on 16 vCPUs (AMD EPYC).", "pymatgen, Ewald sums of magnetic dipoles: 1 s on 4 vCPUs (AMD EPYC).", "Together these used 14 vCPU-minutes."]}}